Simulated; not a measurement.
{"formula": "BeS", "space_group": "R3m", "property": "point defect", "of": {"defect": "S vacancy", "site": ["S", "3a", 0, 0, 0.6959]}, "method": {"name": "r²SCAN supercell at one k-point, searched from several starting structures in PBEsol, corrected for its size, and set against HSE06's band edges", "program": "VASP 6.6.1, with our DFT code for the band edges and the permittivity, and pydefect 0.10.1 for the correction", "known_error": "Seven anion vacancies' levels were 0.6 eV from measured ones on average; formation energies were 0.5 eV off for Schottky and Frenkel pairs, nearly all in halides, and a like calculation of neutral oxygen vacancies was 0.8 eV off."}, "notes": ["The remaining notes are on the crystal's structure and ground state.", "The gap in r²SCAN is typically 20 to 30% too narrow, by our tests."], "caution": "Some of these results are doubtful; see the notes after them.", "values": {"stable_charges": null, "transition_levels": null, "formation_energy_with_fermi_level_at_valence_band_top_eV": null, "formation_energy_with_fermi_level_in_mid_gap_eV": null}, "structure": {"cell": {"a": 3.442, "c": 168.76}, "sites": [["Be", "3a", 0, 0, 0], ["Be", "3a", 0, 0, 0.0334], ["Be", "3a", 0, 0, 0.0668], ["Be", "3a", 0, 0, 0.1168], ["Be", "3a", 0, 0, 0.1668], ["Be", "3a", 0, 0, 0.2167], ["Be", "3a", 0, 0, 0.2667], ["Be", "3a", 0, 0, 0.3167], ["Be", "3a", 0, 0, 0.3834], ["Be", "3a", 0, 0, 0.4335], ["Be", "3a", 0, 0, 0.4834], ["Be", "3a", 0, 0, 0.5334], ["Be", "3a", 0, 0, 0.5834], ["Be", "3a", 0, 0, 0.6334], ["Be", "3a", 0, 0, 0.6834], ["Be", "3a", 0, 0, 0.7501], ["Be", "3a", 0, 0, 0.8001], ["Be", "3a", 0, 0, 0.8501], ["Be", "3a", 0, 0, 0.9001], ["Be", "3a", 0, 0, 0.95], ["S", "3a", 0, 0, 0.0125], ["S", "3a", 0, 0, 0.0459], ["S", "3a", 0, 0, 0.0793], ["S", "3a", 0, 0, 0.1293], ["S", "3a", 0, 0, 0.1793], ["S", "3a", 0, 0, 0.2292], ["S", "3a", 0, 0, 0.2792], ["S", "3a", 0, 0, 0.3292], ["S", "3a", 0, 0, 0.396], ["S", "3a", 0, 0, 0.446], ["S", "3a", 0, 0, 0.4959], ["S", "3a", 0, 0, 0.5459], ["S", "3a", 0, 0, 0.5959], ["S", "3a", 0, 0, 0.6458], ["S", "3a", 0, 0, 0.6959], ["S", "3a", 0, 0, 0.7626], ["S", "3a", 0, 0, 0.8126], ["S", "3a", 0, 0, 0.8626], ["S", "3a", 0, 0, 0.9126], ["S", "3a", 0, 0, 0.9625]], "relaxed_in": "r²SCAN", "starting_structure": "a guess, made by putting other elements into another crystal's structure, and relaxing or resizing it with learned potentials"}, "ground_state": {"method": "r²SCAN", "program": "our DFT code", "energy_above_hull_meV_per_atom": 0, "magnetic_order": "none"}, "notes_on_the_results": {"notes": ["Charges from +2 to 0 were calculated, in a supercell of 640 atoms whose images lie 13.8 Å apart. There, at one mean-value k-point, away from Γ, VASP relaxed nine defect structures with PBEsol, and then, with r²SCAN, the best at each charge that the defect held. A relaxation stops, often at its first step in the second functional, once it is predicted to gain under 4 meV more in the first or 8 meV in the second, and that gain is counted. One that runs out of steps may have up to 50 meV left. The size correction (after Kumagai and Oba) uses a static permittivity of 7.1. Of two sites it is on the one that is lowest at a charge of +2, by 0.03 eV in PBEsol. Its other charges were started only there, and on another site its levels may differ. Of the 20 sites that S has, only three were calculated.", "The band edges are HSE06's, by our DFT code, 4.1 eV apart. Aligned by the mean electrostatic potential, HSE06's valence-band top lies 0.45 eV below r²SCAN's, and its conduction-band bottom 0.04 eV above r²SCAN's, whose gap is 3.61 eV with the supercell's settings. Unless it is said below, a deep level stays put while those edges move, so its depth changes by that edge's shift.", "The defect's levels aren't settled, since at a charge of +1 a run didn't finish or didn't settle.", "The study goes on without counting those runs of the defect, so none of the numbers below is settled. As the Fermi level rises through the gap, the defect's charge goes from +2 to +1, then 0. (+2/+1) lies 2.24 eV above the valence-band top and 1.86 eV below the conduction-band bottom. (+1/0) lies 2.28 eV above the valence-band top and 1.82 eV below the conduction-band bottom.", "At a charge of +2, its 4 nearest Be (at first 2.11 Å away) move about 0.55 Å outwards. At a charge of +1, with one unpaired electron and 62% of the atoms' spin on four Be, its 4 nearest Be (at first 2.11 Å away) move about 0.2 Å outwards. At a charge of 0, its 4 nearest Be (at first 2.11 Å away) move about 0.15 Å inwards.", "Formation energy, not settled: 2.50 eV with the Fermi level in mid-gap (−1.60 eV at the valence-band top and 2.92 eV at the conduction-band bottom), under the conditions of growth that favour the defect most, with a chemical potential, counted from the element at 0 K, of −2.44 eV for S, in equilibrium with elemental Be. Under the conditions that favour it least, it costs 2.44 eV more. Where the energy is below zero, the defect would form until it had moved the Fermi level.", "At a charge of +1 the defect can capture a hole from the valence-band top, which frees 2.24 eV. Its luminescence isn't settled, since its levels aren't, so these numbers are only for information. The atoms then move, by 2.1 amu^½ Å in mass-weighted distance, and give 0.93 eV to phonons, so the emission peaks at 1.32 eV. By the forces that set off that motion, the phonons' mean energy is 48 meV, and so the Huang–Rhys factor is 19. That makes the band 0.49 eV wide at half its height in the cold, and 0.58 eV at 300 K. The two states' parabolas cross 0.47 eV up, which is the classical barrier to capture without light. Any error in HSE06's gap passes into these energies.", "At a charge of +1 at least one starting structure didn't settle, or rearranged the whole cell, and is left out. It didn't settle on every site, so a lower one may have been missed. No run was made at a negative charge, since the search stops where PBEsol shows no level of the defect's own for more electrons, so such a state isn't ruled out.", "Another form of this crystal is 1 meV per atom lower, so this one may be unstable to a distortion that this supercell can't hold."]}, "run_times": {"this_property": ["Our DFT code, r²SCAN single point (40 atoms, 49 k-points): 8 s on 16 vCPUs (Intel Xeon).", "Our DFT code, HSE06 single point with band energies (40 atoms, 49 k-points, bands at 1 k-point): 2.0 min on 32 vCPUs (Intel Xeon).", "Our DFT code, r²SCAN single point with band energies (40 atoms, 100 k-points, bands at 4 k-points): 27 s on 16 vCPUs (Intel Xeon).", "Our DFT code, r²SCAN DFPT Γ-point phonons, permittivity and Born charges with their ground state (40 atoms, 49 k-points, 240-point k-mesh for the field's response in a reduced basis): 77 min on 16 vCPUs (Intel Xeon).", "pydefect, finite-size charge corrections, 8 runs: 7 to 20 s each on 4 vCPUs, summing to 1.9 min.", "Its runs, timed or not, include those on the perfect crystal, and any on an element, but not those behind its hull of competing phases."]}}